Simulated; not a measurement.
{"formula": "LuAgSe2", "space_group": "P2_12_12_1", "property": "lattice thermal conductivity", "of": {"temperature_K": 600}, "method": {"name": "the phonons' Boltzmann equation with three-phonon, four-phonon and isotope scattering, and wave-like tunnelling between branches, on forces from r²SCAN", "program": "The DFT code, phono3py 4.13 and FourPhonon 1.3, with our own scripts for the force constants", "known_error": "In our tests near 300 K, some in PBEsol, crystals that were too anharmonic for this method or had imaginary modes came out at 0.3 to 4 times the measured value."}, "notes": ["The crystal is taken as perfectly ordered, and any mixing of its elements on one kind of site, as in a solid solution, would usually lower the conductivity, and greatly if their masses differ widely.", "An element's sites are numbered in the order in which the structure lists them.", "Wavevectors q are in the reciprocal axes of the conventional cell.", "The remaining notes are on the crystal's structure and ground state.", "r²SCAN puts Cu's and Ag's filled d levels too high, so such a compound's gap is typically 0.6 to 1.1 eV too narrow, and can close."], "caution": "Some of these results are doubtful; see the notes after them.", "structure": {"cell": {"a": 4.143, "b": 6.815, "c": 13.558}, "sites": [["Ag", "4a", 0.013, 0.2081, 0.377], ["Lu", "4a", 0.2283, 0.7109, 0.3711], ["Se", "4a", 0.2274, 0.585, 0.7261], ["Se", "4a", 0.2323, 0.9827, 0.528]], "relaxed_in": "r²SCAN", "starting_structure": "a calculated one from the Materials Project"}, "values": {"conductivity_W_per_m_K": null}, "ground_state": {"method": "r²SCAN", "program": "dft", "energy_above_hull_meV_per_atom": 6, "magnetic_order": "none"}, "notes_on_the_results": {"notes": ["The conductivity isn't settled, since in displacements as large as thermal motion's at 600 K the cubic forces are 32.3% of the harmonic ones, and we trust force constants of the lattice at rest only up to 30%. The fitted force constants give no imaginary phonon.", "Its phonons' widths are on average 13.4% of their frequencies, where we trust this perturbation theory only up to 8%. The solution itself came to 0.51 W/(m K), as a mean over directions. That and the figures below may be far off, and count as no values. In our tests, crystals that were too anharmonic mostly came out at 0.4 to 0.9 times their measured conductivities, but CuI at 4 times. The force constants were fitted to the forces in 86 randomly displaced supercells, with Born charges found by perturbation theory with r²SCAN.", "By direction, the solution came to 0.48 W/(m K) along a, 0.48 along b and 0.58 along c.", "The heat capacity is 1.72 MJ/(m³ K). In displacements as large as classical thermal motion's, the cubic forces are 32% of the harmonic ones. The strongest bonds set that figure, which says little of a loosely held atom. Over all the modes, most of which carry little heat, the phonons' widths are on average 13.4% of their frequencies. Four-phonon collisions make 29% of the scattering of those that carry the heat.", "Half of the heat is carried by phonons below 20 cm⁻¹, and nine tenths below 79, in a spectrum that reaches 205. Half is carried by free paths of over 11 nm, in modes that hold 0.31% of the heat capacity. Half is carried by phonons that are faster than 1.6 km/s, and half by those that live longer than 6.9 ps. These medians follow whichever modes still carry the heat, so more scattering can raise them.", "By frequency, in steps of 20 cm⁻¹ from zero, the shares of the heat are 48, 27, 9, 6, 4 and 2%, with 4% above 120. By branch, counted from the lowest at each wavevector, the first 6 carry 28, 24, 14, 5, 3 and 2%, and the other 42 together 24%.", "These are the 8 modes with the largest shares of the heat on this mesh of 585 wavevectors, each with its number of equivalent wavevectors, its frequency, speed and lifetime, and their joint share: branch 3 at q = (0, 0, 1/5), ×2, 18 cm⁻¹, 3.5 km/s, 14 ps, 3.9%; branch 3 at q = (1/13, 0, 0), ×2, 20 cm⁻¹, 3.0 km/s, 12 ps, 3.5%; branch 1 at q = (1/13, 0, 1/5), ×4, 13 cm⁻¹, 1.6 km/s, 25 ps, 3.2%; branch 1 at q = (1/13, 0, 0), ×2, 10 cm⁻¹, 1.6 km/s, 37 ps, 3.0%; branch 1 at q = (1/13, 1/9, 1/5), ×8, 16 cm⁻¹, 1.6 km/s, 14 ps, 2.9%; branch 2 at q = (1/13, 0, 0), ×2, 12 cm⁻¹, 1.9 km/s, 26 ps, 2.9%; branch 2 at q = (0, 1/9, 1/5), ×4, 13 cm⁻¹, 1.7 km/s, 23 ps, 2.7%; branch 2 at q = (1/13, 1/9, 1/5), ×8, 17 cm⁻¹, 1.6 km/s, 13 ps, 2.7%. The modes nearest Γ also stand for the longer waves that the mesh misses, so their shares, and those of the lowest frequencies, depend on the mesh. The four-phonon rates are sampled at random, so the lifetime and share of a mode that is scattered mostly that way can be far off.", "It would be 23% higher without four-phonon scattering, the same with one isotope of each element, and the same by relaxation times. Tunnelling between modes gives 49% of it, or 0.25 W/(m K), which is left out of the shares of the heat above. Our own correction for the longest sound waves, which phono3py's mesh samples poorly, gives 9% of the conductivity. In grains of 100 nm, whose walls scatter every phonon, it is 0.47 W/(m K), or 92% as much. That includes 0.25 W/(m K) of tunnelling, which was calculated again with the walls' scattering added to the modes' widths. Of the heat in those grains, tunnelling aside, half is carried below 24 cm⁻¹ and nine tenths below 87, and the lowest three branches carry 59%. With tunnelling, the conductivity within such a grain is 0.42 W/(m K) along a, 0.45 along b and 0.53 along c. Tunnelling isn't calculated again for the mean values without four-phonon scattering and with one isotope of each element, but is held at 0.25 W/(m K).", "By the fitted force constants, the lowest optical mode at Γ is 26 cm⁻¹, with 78% of its kinetic energy on Ag and 16% on Se (14% on Se1); and the lowest mode of the waves that double the cell, at q = (0, 0, 1/2), is 21 cm⁻¹, with 44% of its kinetic energy on Ag, 29% on Lu and 27% on Se (16% on Se1 and 11% on Se2). Under 40 cm⁻¹ the fit can be off by tens of cm⁻¹, and can hide a weak instability. A mode can be low because its atoms are heavy, so these shares needn't show which atom is held most loosely.", "At 600 K its phonons are strongly damped. Heat then also shifts their frequencies, which is left out, and can change the value by a third or more.", "A separate calculation of its harmonic spectrum, by frozen waves, found no imaginary mode at its own wavevectors."]}, "run_times": {"this_property": ["Drawing of randomly displaced supercells: 2 s on 4 vCPUs (AMD EPYC).", "r²SCAN single point, 90 runs: from 14 s (48 atoms, 8 k-points) to 3.2 min (80 atoms, 2×2×2 k-mesh) on 16 vCPUs, summing to 73 min.", "r²SCAN DFPT permittivity and Born charges with their ground state (16 atoms, 48 k-points, further k-points of its own for the field's response): 2.4 min on 16 vCPUs (Intel Xeon).", "phono3py and FourPhonon, phonon Boltzmann transport with three-phonon scattering and randomly sampled four-phonon processes, after a fit of force constants to given forces (16 atoms, 585 three-phonon q-points): 5.5 min on 16 vCPUs (Intel Xeon).", "Together these used 22 vCPU-hours."]}}